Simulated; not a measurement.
{"formula": "LaSc2Cu", "space_group": "P4/mmm", "property": "plasma frequency and Fermi velocity", "method": {"name": "r²SCAN", "program": "The DFT code and BoltzTraP2 26.3.1", "known_error": "In our tests on 28 metals, its plasma frequencies missed the measured ones by 13% in the median and were mostly too high, most of all in the magnets Fe and FeSn, at 1.7 and 2.6 times the measured."}, "notes": ["BoltzTraP2 interpolated the bands from 528 irreducible k-points. The sums over the Fermi surface are at 300 K, without spin–orbit coupling. The plasma frequency is Drude's, unscreened. All electrons are taken to have one mean free path λ, which isn't calculated. Correlations that make electrons heavier are left out."], "structure": {"cell": {"a": 3.313, "c": 8.651}, "sites": [["La", "1a", 0, 0, 0], ["Sc", "2h", 0.5, 0.5, 0.3215], ["Cu", "1b", 0, 0, 0.5]], "relaxed_in": "r²SCAN", "starting_structure": "a calculated one from the Alexandria database"}, "values": {"plasma_frequency_eV": 4.27, "rms_fermi_velocity_1e5_m_per_s": 3.72, "resistivity_times_mean_free_path_1e-16_ohm_m2": 10.7, "lowest_plasma_frequency_eV": 2.88, "highest_plasma_frequency_eV": 4.82, "resistivity_times_mean_free_path_along_best_axis_1e-16_ohm_m2": 8.66, "resistivity_times_mean_free_path_along_worst_axis_1e-16_ohm_m2": 20.3}, "ground_state": {"method": "r²SCAN", "program": "dft", "energy_above_hull_meV_per_atom": 97, "magnetic_order": "none"}, "notes_on_the_results": {"notes": ["The plasma frequency is 4.82 eV in the ab plane and 2.88 along c, with a root mean square of 4.27. On their own k-mesh, these sums have 1.20 states per eV and atom at the Fermi level.", "The resistivity times λ is 8.66 × 10⁻¹⁶ Ω m² in the ab plane and 20.3 along c, with a harmonic mean of 10.7."]}, "run_times": {"this_property": ["r²SCAN single point with band energies, 5 runs (4 atoms, 432 k-points): from 14 s (bands at 216 k-points) to 28 s (bands at 320 k-points) on 4 vCPUs (Intel Xeon), summing to 1.8 min.", "BoltzTraP2, band interpolation and Boltzmann transport, 3 runs (4 atoms): from 5 s (4 bands, 90 irreducible k-points) to 7 s (5 bands, 528 irreducible k-points) on 4 vCPUs (AMD EPYC), summing to 17 s.", "Together these used 8.3 vCPU-minutes."]}}